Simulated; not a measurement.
{"formula": "Cs2Cu3AcF12", "space_group": "R-3m", "property": "relaxed structure and formation energy", "method": {"name": "r²SCAN", "program": "dft", "known_error": "On oxides and halides in our tests, it missed measured formation enthalpies by 0.07 eV per atom and volumes by 1% on average."}, "notes": ["A learned potential took the relaxation's first steps, and DFT finished it. No distortion of lower symmetry was looked for, except any that an order of spins or orbitals brings, so the crystal may be unstable against one.", "The values with spin–orbit coupling rest on a further run, with no atom moved and the spins started along c. All the others leave it out.", "The hull is built from a list of measured and predicted phases of these elements, in the same method. Most of those were relaxed by a learned potential and then loosely by DFT, which in a few left the potential's cell as it was.", "In our tests the cohesive energies of 22 transition metals missed by 0.4 eV per atom on average, and a compound carries its elements' errors in proportion.", "A label such as F1 counts that element's sites, in the structure's order.", "The formation energy is relative to bcc Cs, fcc Cu, fcc Ac and F₂ molecules.", "Our list of phases has no other structure of this formula, so none was compared.", "Actinium has no stable isotope, so this crystal is radioactive.", "Without a U, r²SCAN can turn an insulating oxide or halide with moments into a metal.", "r²SCAN can give a metal moments that are too large, or that the real one lacks, and can choose the wrong order."], "caution": "Some of these results are doubtful; see the notes after them.", "structure": {"cell": {"a": 7.685, "c": 16.78}, "sites": [["Cs", "6c", 0, 0, 0.3935], ["Cu", "9d", 0.5, 0, 0.5], ["Ac", "3a", 0, 0, 0], ["F", "18h", 0.1197, 0.8803, 0.147], ["F", "18h", 0.1558, 0.8442, 0.7216]], "relaxed_in": "r²SCAN", "before_relaxation": {"source": "a calculated one from the Alexandria database", "space_group": "R-3m", "cell": {"a": 7.78, "c": 17.042}, "sites": [["Cs", "6c", 0, 0, 0.3922], ["Cu", "9d", 0.5, 0, 0.5], ["Ac", "3a", 0, 0, 0], ["F", "18h", 0.1203, 0.8797, 0.1479], ["F", "18h", 0.158, 0.842, 0.7205]]}}, "values": {"formation_energy_eV_per_atom": -2.712, "energy_above_hull_meV_per_atom": 28, "cohesive_energy_eV_per_atom": 4.22, "band_gap_eV": 0.0, "states_at_fermi_level_per_eV_per_atom": 0.04, "unenhanced_sommerfeld_coefficient_mJ_per_K2_per_mol_of_atoms": 0.09, "density_g_per_cm3": 5.29, "volume_Å3_per_atom": 15.9, "magnetic_order": "ferromagnetic", "kind_of_order_is_decided_in_this_method": false, "net_moment_μB_per_formula_unit": 4.0, "formation_energy_with_spin_orbit_eV_per_atom": -2.711, "band_gap_with_spin_orbit_eV": 0.0, "states_at_fermi_level_with_spin_orbit_per_eV_per_atom": 0.04, "dimensions_of_bonding": 3, "is_polar": false, "nearest_neighbours_Å": {"Cu–F": 1.88, "Ac–F": 2.54, "Cs–F": 2.84}, "neighbours": {"Cs": "9 F (3 at 2.84, 3 at 3.20 and 3 at 3.55 Å) [6 more F at 3.85 Å]", "Cu": "6 F (2 at 1.88 and 4 at 2.01 Å) [CuF₆ octahedron, angles 84 to 96°]", "Ac": "12 F (6 at 2.54 and 6 at 2.94 Å) [distorted AcF₁₂ icosahedron]", "F1": "2 Cu at 2.01 Å (146° apart), 1 Ac at 2.94 Å and 2 Cs at 3.20 and 3.55 Å", "F2": "1 Cu at 1.88 Å, 1 Ac at 2.54 Å and 1 Cs at 2.84 Å"}, "shortest_distances_of_other_pairs_Å": {"Cu–Ac": 3.57, "Cs–Cs": 3.57, "Cu–Cu": 3.84}, "lowest_mixture_of_other_formulas": [{"formula": "CsCu2F6", "space_group": "I4_1/amd", "share_of_atoms": 0.5, "formation_energy_eV_per_atom": -2.14, "structure_is_from": "the Materials Project"}, {"formula": "CsCuF3", "space_group": "I4/mcm", "share_of_atoms": 0.278, "formation_energy_eV_per_atom": -2.352, "structure_is_by_analogy": true}, {"formula": "AcF3", "space_group": "P6_3cm", "share_of_atoms": 0.222, "formation_energy_eV_per_atom": -4.577, "structure_is_by_analogy": true}], "energy_above_that_mixture_meV_per_atom": 28}, "notes_on_the_results": {"notes": ["The states at the Fermi level are averaged over about 0.1 eV. Its bands overlap so little that this average may be what gives it most of them, so they and the Sommerfeld coefficient are only rough.", "Through its 6 F, Cu shares faces with 2 Ac, and corners with 4 Cu (Cu–F–Cu 146°). Through its 12 F, Ac shares faces with 6 Cu. That count leaves out Cs.", "The magnetic order is undecided, since the lowest states are too close to rank with confidence.", "Any gap is under 0.05 eV, as the valence and conduction bands touch or nearly do. They are at most 0.01 eV apart.", "With spin–orbit coupling any gap is at most 0.03 eV."]}, "run_times": {"relaxation_and_ground_state": ["The learned potential PET-MAD, first guess at the structure, which DFT may not use (18 atoms): 19 s on 4 vCPUs (AMD EPYC).", "r²SCAN single point, 3 runs (18 atoms): from 18 s (4×4×4 k-mesh, light settings) to 74 s (4×4×4 k-mesh, spin-polarised, light settings) on 4 vCPUs (Intel Xeon), summing to 2.7 min.", "r²SCAN single point, 12 runs (spin-polarised): from 17 s (18 atoms, 6×6×6 k-mesh) to 12 min (72 atoms, 100 k-points) on 16 vCPUs, summing to 23 min.", "r²SCAN relaxation, 3 runs (spin-polarised): from 59 s (18 atoms, 5×5×5 k-mesh, 9 steps) to 23 min (72 atoms, 16 k-points, 10 steps) on 16 vCPUs, summing to 45 min.", "r²SCAN single point with band energies, 5 runs (18 atoms, 400 k-points, spin-polarised): from 24 s (bands at 18 k-points) to 2.3 min (bands at 70 k-points) on 16 vCPUs, summing to 5.8 min.", "r²SCAN single point with density of states (18 atoms, 4×4×4 k-mesh, 8×8×8 k-mesh for the density of states, spin-polarised): 14 s on 16 vCPUs (AMD EPYC).", "r²SCAN+SOC single point with density of states (18 atoms, 4×4×4 k-mesh, 8×8×8 k-mesh for the density of states): 1.7 min on 16 vCPUs (AMD EPYC).", "r²SCAN+SOC single point with band energies (18 atoms, 4×4×4 k-mesh, bands at 14 k-points): 4.7 min on 16 vCPUs (Intel Xeon).", "Together these used 22 vCPU-hours."]}}